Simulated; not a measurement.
{"formula": "Sc2Ni2Bi", "space_group": "P4/mbm", "property": "relaxed structure and formation energy", "method": {"name": "r²SCAN", "program": "dft", "known_error": "On compounds other than oxides and halides in our tests, it missed measured formation enthalpies by 0.06 eV per atom and volumes by 1.6% on average. Its competing phases and elements may have used any of our builds. Put on one zero, their energies agreed within 0.13 meV per atom in nine of ten, but about one magnetic run in fifty ended in another state."}, "notes": ["A learned potential took the relaxation's first steps, and DFT finished it. No distortion of lower symmetry was looked for, except any that an order of spins or orbitals brings, so the crystal may be unstable against one.", "The values with spin–orbit coupling rest on a further run, with no atom moved. All the others leave it out. In our tests on four compounds of Pb, formation energies lay 0.12 eV per atom below measured enthalpies on average without the coupling, and 0.03 below with it.", "The hull is built from a list of measured and predicted phases of these elements, in the same method. Most of those were relaxed by a learned potential and then loosely by DFT, which in a few left the potential's cell as it was.", "In our tests the cohesive energies of 22 transition metals missed by 0.4 eV per atom on average, and a compound carries its elements' errors in proportion.", "Without spin–orbit coupling, which lowers free atoms of Tl, Pb, Bi and Po, the cohesive energy is too high.", "The states at the Fermi level are averaged over about 0.1 eV.", "The formation energy is relative to hcp Sc (ferromagnetic in r²SCAN, unlike the real metal; the moments lower that metal by about 40 meV per Sc atom), ferromagnetic fcc Ni and rhombohedral Bi.", "Our list of phases has no other structure of this formula, so none was compared."], "values": {"formation_energy_eV_per_atom": -0.488, "energy_above_hull_meV_per_atom": 145, "cohesive_energy_eV_per_atom": 4.42, "band_gap_eV": 0.0, "states_at_fermi_level_per_eV_per_atom": 0.66, "unenhanced_sommerfeld_coefficient_mJ_per_K2_per_mol_of_atoms": 1.55, "density_g_per_cm3": 7.86, "volume_Å3_per_atom": 17.6, "magnetic_order": "none", "formation_energy_with_spin_orbit_eV_per_atom": -0.462, "band_gap_with_spin_orbit_eV": 0.0, "states_at_fermi_level_with_spin_orbit_per_eV_per_atom": 0.66, "dimensions_of_bonding": 3, "is_polar": false, "nearest_neighbours_Å": {"Ni–Ni": 2.49, "Sc–Ni": 2.68, "Ni–Bi": 2.87}, "neighbours": {"Sc": "6 Ni (4 at 2.68 and 2 at 2.77 Å), 4 Bi at 3.19 Å and 3 Sc (1 at 3.33 and 2 at 3.37 Å)", "Ni": "1 Ni at 2.49 Å, 6 Sc (4 at 2.68 and 2 at 2.77 Å) and 2 Bi at 2.87 Å", "Bi": "4 Ni at 2.87 Å, 8 Sc at 3.19 Å and 2 Bi at 3.37 Å"}, "lowest_mixture_of_other_formulas": [{"formula": "ScNi2", "space_group": "Fd-3m", "share_of_atoms": 0.6, "formation_energy_eV_per_atom": -0.488, "structure_is_from": "the Materials Project"}, {"formula": "ScBi", "space_group": "P6_3/mmc", "share_of_atoms": 0.4, "formation_energy_eV_per_atom": -0.85, "structure_is_from": "our own calculations"}], "energy_above_that_mixture_meV_per_atom": 145}, "structure": {"cell": {"a": 7.229, "c": 3.367}, "sites": [["Sc", "4g", 0.1628, 0.6628, 0], ["Ni", "4h", 0.3782, 0.8782, 0.5], ["Bi", "2b", 0, 0, 0.5]], "relaxed_in": "r²SCAN", "before_relaxation": {"source": "a calculated one from the Alexandria database", "space_group": "P4/mbm", "cell": {"a": 7.275, "c": 3.414}, "sites": [["Sc", "4g", 0.1641, 0.6641, 0], ["Ni", "4h", 0.3791, 0.8791, 0.5], ["Bi", "2b", 0, 0, 0.5]]}}, "notes_on_the_results": {"notes": ["No lower state came from starting with parallel or opposed spins."]}, "run_times": {"relaxation_and_ground_state": ["The learned potential PET-OMat, first guess at the structure, which DFT may not use (10 atoms): 12 s on 4 vCPUs (AMD EPYC).", "r²SCAN single point, 11 runs: from 7 s (10 atoms, 192 k-points, light settings) to 52 s (20 atoms, 96 k-points, spin-polarised, light settings) on 4 vCPUs, summing to 3.7 min.", "r²SCAN single point (20 atoms, 96 k-points, spin-polarised, light settings): 42 s on 16 vCPUs (Intel Xeon).", "r²SCAN relaxation (10 atoms, 216 k-points, 4 steps): 30 s on 4 vCPUs (Intel Xeon).", "r²SCAN relaxation (10 atoms, 504 k-points, 7 steps): 25 s on 16 vCPUs (Intel Xeon).", "r²SCAN single point with band energies (10 atoms, 252 k-points, bands at 148 k-points): 9 s on 16 vCPUs (AMD EPYC).", "r²SCAN single point with density of states (10 atoms, 108 k-points, 864-point k-mesh for the density of states): 17 s on 4 vCPUs (AMD EPYC).", "r²SCAN+SOC single point with density of states (10 atoms, 108 k-points, 864-point k-mesh for the density of states): 41 s on 16 vCPUs (Intel Xeon).", "Together these used 50 vCPU-minutes."]}}